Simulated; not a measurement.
{"formula": "HfFe4Al8", "space_group": "I4/mmm", "property": "phonon spectrum", "method": {"name": "harmonic phonons by finite displacements in r²SCAN", "program": "The DFT code for the forces and phonopy 4.13 for the interpolation, with our own scripts for the force constants and sums", "known_error": "In our tests on crystals that r²SCAN makes magnetic metals, the highest optical frequency at Γ, without any longitudinal shift, was typically 4% from the measured one and at worst 19% (12 crystals), but it gave a stable ferromagnet (hcp Co) a large imaginary mode in two programs."}, "notes": ["The force constants are from frozen waves at 8 distinct wavevectors, on a superlattice that is at least 17 Å across.", "The electrons are smeared by 0.15 eV, which weakens any anomaly that comes from the Fermi surface.", "The sums over the modes are given whether or not the crystal survives to each temperature, and leave out anharmonicity, thermal expansion, the electrons' part and the spins' part.", "The k-points can move a metal's low modes far: in our tests a denser mesh raised one by half in one metal, and made a large imaginary one real in another.", "An instability that the Fermi surface causes between the calculated wavevectors could be missed, as could a weak one to a uniform strain.", "The Debye temperature is that of a Debye spectrum with the same mean frequency, and can lie far from the usual one, which rests on the sound waves.", "The dispersion's lines are in the reciprocal axes of the conventional cell, and run from Γ up to the wave that doubles the primitive cell. A point with * is interpolated, which is least sure for the lowest branches, and can make a real mode imaginary.", "Wavevectors q are in the reciprocal axes of the conventional cell. After ≡ comes the shortest equivalent one.", "The values leave out spin–orbit coupling.", "The remaining notes are on the crystal's structure and ground state.", "r²SCAN can give a metal moments that are too large, or that the real one lacks, and can choose the wrong order."], "structure": {"cell": {"a": 8.576, "c": 4.941}, "sites": [["Hf", "2a", 0, 0, 0], ["Fe", "8f", 0.25, 0.25, 0.25], ["Al", "8i", 0.3382, 0, 0], ["Al", "8j", 0.2847, 0.5, 0]], "relaxed_in": "r²SCAN", "starting_structure": "a calculated one from the Materials Project"}, "values": {"has_imaginary_modes": false, "highest_frequency_cm-1": 460, "optical_frequencies_at_gamma_cm-1": [107, 107, 115, 156, 179, 185, 185, 193, 216, 216, 216, 222, 246, 249, 250, 250, 270, 270, 277, 278, 281, 281, 283, 306, 311, 335, 340, 344, 344, 355, 355, 364, 367, 421, 427, 427], "frequencies_at_zone_boundary_cm-1": {"q = (1/2, 1/2, 0)": [77, 83, 88, 112, 123, 134, 147, 170, 182, 185, 192, 195, 195, 205, 238, 242, 245, 250, 256, 262, 263, 268, 272, 287, 292, 302, 306, 320, 320, 328, 355, 358, 359, 360, 362, 364, 407, 420, 445], "q = (0, 0, 1) ≡ (1, 0, 0)": [79, 79, 93, 109, 109, 131, 135, 183, 192, 199, 199, 200, 207, 223, 223, 232, 242, 242, 266, 267, 267, 272, 272, 274, 288, 297, 300, 319, 319, 321, 354, 357, 361, 365, 365, 377, 395, 395, 460], "q = (1/2, 0, 1/2)": [82, 84, 107, 140, 142, 161, 169, 194, 202, 203, 203, 220, 229, 230, 232, 239, 241, 259, 262, 263, 271, 282, 283, 289, 292, 295, 303, 304, 325, 328, 330, 332, 344, 346, 354, 365, 415, 415, 443]}, "dispersion_cm-1": {"(ζ, 0, 0)": {"ζ = 0": [0, 0, 0, 107, 107, 115, 156, 179, 185, 185, 193, 215, 216, 216, 222, 246, 249, 250, 250, 270, 270, 277, 278, 281, 281, 283, 306, 311, 335, 340, 344, 344, 355, 355, 364, 367, 421, 427, 427], "ζ = 1/2*": [65, 66, 84, 112, 114, 131, 149, 173, 184, 185, 192, 194, 206, 213, 233, 238, 241, 249, 259, 262, 263, 273, 274, 289, 291, 296, 302, 310, 326, 332, 354, 358, 358, 358, 361, 366, 410, 412, 448], "ζ = 1": [79, 79, 93, 109, 109, 131, 135, 183, 192, 199, 199, 200, 207, 223, 223, 232, 242, 242, 266, 267, 267, 272, 272, 274, 288, 297, 300, 319, 319, 321, 354, 357, 361, 365, 365, 377, 395, 395, 460]}, "(ζ, ζ, 0)": {"ζ = 0": [0, 0, 0, 107, 107, 115, 156, 179, 185, 185, 193, 215, 216, 216, 222, 246, 249, 250, 250, 270, 270, 277, 278, 281, 281, 283, 306, 311, 335, 340, 344, 344, 355, 355, 364, 367, 421, 427, 427], "ζ = 1/4*": [49, 62, 77, 109, 114, 118, 141, 175, 185, 191, 193, 202, 205, 210, 231, 243, 244, 251, 252, 265, 267, 274, 274, 281, 294, 296, 305, 319, 320, 330, 350, 356, 357, 357, 363, 365, 413, 423, 438], "ζ = 1/2": [77, 83, 88, 112, 123, 134, 147, 170, 182, 185, 192, 195, 195, 205, 238, 242, 245, 250, 256, 262, 263, 268, 272, 287, 292, 302, 306, 320, 320, 328, 355, 358, 359, 360, 362, 364, 407, 420, 445]}, "(0, 0, ζ)": {"ζ = 0": [0, 0, 0, 107, 107, 115, 156, 179, 185, 185, 193, 215, 216, 216, 222, 246, 249, 250, 250, 270, 270, 277, 278, 281, 281, 283, 306, 311, 335, 340, 344, 344, 355, 355, 364, 367, 421, 427, 427], "ζ = 1/2*": [84, 84, 107, 141, 141, 150, 167, 179, 208, 208, 216, 231, 232, 233, 233, 237, 237, 258, 261, 265, 274, 274, 283, 283, 285, 303, 304, 304, 327, 327, 333, 343, 343, 343, 358, 362, 414, 414, 440], "ζ = 1": [79, 79, 93, 109, 109, 131, 135, 183, 192, 199, 199, 200, 207, 223, 223, 232, 242, 242, 266, 267, 267, 272, 272, 274, 288, 297, 300, 319, 319, 321, 354, 357, 361, 365, 365, 377, 395, 395, 460]}}, "density_of_states": {"bin_width_cm-1": 25, "percent_of_modes": [0, 0, 1, 5, 4, 4, 5, 8, 8, 10, 11, 10, 8, 8, 10, 0, 5, 2, 0]}, "mean_frequency_cm-1": 258, "mean_frequency_by_element_cm-1": {"Hf": 98, "Fe": 231, "Al": 291}, "debye_temperature_of_the_mean_frequency_K": 495, "widest_gap_cm-1": 18, "branch_groups": [{"branches": 36, "range_cm-1": [0, 377], "kinetic_energy_percent": {"Al": 59, "Fe": 32}}, {"branches": 3, "range_cm-1": [395, 460], "kinetic_energy_percent": {"Al": 90, "Fe": 10}}], "zero_point_energy_meV_per_atom": 48.0, "vibrational_free_energy_meV_per_atom": {"50 K": 48, "100 K": 46, "200 K": 36, "298 K": 16, "600 K": -84, "1000 K": -275}, "vibrational_entropy_J_per_K_mol_atoms": {"50 K": 1.1, "100 K": 5.1, "200 K": 15.1, "298 K": 23.2, "600 K": 39.4, "1000 K": 51.8}, "isochoric_heat_capacity_J_per_K_mol_atoms": {"50 K": 2.7, "100 K": 9.8, "200 K": 18.6, "298 K": 21.7, "600 K": 24.1, "1000 K": 24.6}, "isochoric_specific_heat_at_298_K_J_per_g_K": 0.457, "mean_on_site_force_constant_N_per_m": {"Hf": 121, "Fe": 191, "Al": 146}, "rms_displacement_along_one_axis_at_298_K_Å": {"Hf": 0.073, "Fe": 0.061, "Al": 0.073}, "rms_displacement_along_one_axis_at_0_K_Å": {"Hf": 0.033, "Fe": 0.038, "Al": 0.049}, "rms_displacement_by_axis_at_298_K_Å": {"Hf": {"c": 0.067, "perpendicular to c": 0.076}, "Fe": {"c": 0.06, "perpendicular to c": 0.062}, "Al": {"c": 0.075, "perpendicular to c": 0.071}}}, "ground_state": {"method": "r²SCAN", "program": "dft", "energy_above_hull_meV_per_atom": 0, "magnetic_order": "ferromagnetic"}, "notes_on_the_results": {"notes": ["The zone's boundary is listed only where a wave doubles the cell. The softest mode there has 63% of its kinetic energy on Hf, 18% on Al and 18% on Fe, and moves the atoms mostly along c. Hf moves furthest.", "The forces are those of its calculated ferromagnetic order at 0 K."]}, "run_times": {"this_property": ["r²SCAN single point, 63 runs (spin-polarised): from 52 s (13 atoms, 648 k-points) to 19 min (78 atoms, 108 k-points) on 16 vCPUs, summing to 6.6 h.", "phonopy, phonon spectrum and thermal properties from given force constants (13 atoms): 3 s on 4 vCPUs (Intel Xeon).", "phonopy, phonon density of states from given force constants (13 atoms): 2 s on 4 vCPUs (Intel Xeon).", "phonopy, phonon dispersion from given force constants (13 atoms): 3 s on 4 vCPUs (Intel Xeon).", "Together these used 106 vCPU-hours."]}}